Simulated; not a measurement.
{"formula": "Na2AgNbS4", "space_group": "I-42m", "property": "band gap", "method": {"name": "HSE06, without phonons or spin–orbit coupling, but for the values that name the coupling", "program": "dft", "known_error": "In our tests on nine compounds of Cu with an early transition metal, HSE06 was usually too wide, by 0.3 eV on average, and in two such oxides of Ag it was within 0.25."}, "notes": ["Coordinates of k are in the reciprocal axes of the conventional cell."], "values": {"band_gap_eV": 2.25, "gap_type": "direct", "valence_top_at": "zone-boundary point k = (1, 0, 0)", "conduction_bottom_at": "zone-boundary point k = (1, 0, 0)", "least_direct_gap_eV": 2.25, "band_gap_with_spin_orbit_eV": 2.23}, "structure": {"cell": {"a": 7.325, "c": 6.417}, "sites": [["Na", "4c", 0, 0.5, 0], ["Ag", "2a", 0, 0, 0], ["Nb", "2b", 0, 0, 0.5], ["S", "8i", 0.1793, 0.1793, 0.2892]], "relaxed_in": "r²SCAN", "starting_structure": "a calculated one from the Alexandria database"}, "ground_state": {"method": "r²SCAN", "program": "dft", "energy_above_hull_meV_per_atom": 40, "band_gap_eV": 1.63, "magnetic_order": "none"}, "notes_on_the_results": {"notes": ["The gap with spin–orbit coupling is HSE06's, less the 0.02 eV that the coupling takes from the gap in r²SCAN on this structure."]}, "run_times": {"this_property": ["HSE06 single point (8 atoms, 4×4×4 k-mesh): 25 s on 16 vCPUs (Intel Xeon).", "r²SCAN+SOC single point with band energies (8 atoms, 4×4×4 k-mesh, with a search for the band edges over many further k-points): 6 s on 16 vCPUs (AMD EPYC).", "Together these used 8.3 vCPU-minutes.", "Of these, the runs added for a study of the band edges with spin–orbit coupling (methods run: r²SCAN+SOC) used 96 vCPU-seconds.", "A calculation may also rest on runs that weren't added for it."]}}